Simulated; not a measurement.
{"formula": "FrCuBr2", "space_group": "P4_2/m", "property": "band gap", "method": {"name": "HSE06, without phonons or spin–orbit coupling, but for the values that name the coupling", "program": "dft", "known_error": "In our tests on 80 compounds of Cu or Ag, HSE06 missed the measured gap by 0.35 eV on average, and was usually too narrow."}, "notes": ["The change that spin–orbit coupling makes to the gap is from HSE06 made self-consistent with it.", "The remaining notes are on the crystal's structure and ground state.", "Nearly all the compounds of Fr from which the hull is built are copies of like elements' compounds, so a missing competing phase is likelier than usual.", "r²SCAN binds monovalent Cu in halides too weakly against divalent Cu and the metal, by 0.3 to 0.5 eV for each Cu atom in our tests against measurement. So it makes the real CuCl, CuBr and CuI unstable, and halides with less Cu too stable."], "caution": "The crystal's structure or ground state is in some doubt; see the notes after the results.", "structure": {"cell": {"a": 8.196, "c": 5.35}, "sites": [["Fr", "2c", 0, 0.5, 0], ["Cu", "2e", 0, 0, 0.25], ["Br", "4j", 0.2259, 0.1205, 0]], "relaxed_in": "r²SCAN+rVV10", "starting_structure": "a guess, made by putting other elements into another crystal's structure, with its cell estimated from like compounds, by learned potentials and a fit to DFT's volumes"}, "values": {"band_gap_eV": 3.31, "gap_type": "direct", "valence_top_at": "Γ", "conduction_bottom_at": "Γ", "least_direct_gap_eV": 3.31, "band_gap_with_spin_orbit_eV": 3.28, "least_direct_gap_with_spin_orbit_eV": 3.28}, "ground_state": {"method": "r²SCAN+rVV10", "program": "dft", "energy_above_hull_meV_per_atom": 75, "band_gap_eV": 2.05, "band_gap_with_spin_orbit_eV": 2.03, "magnetic_order": "none"}, "notes_on_the_results": {"notes": ["The remaining notes are on the crystal's structure and ground state.", "Another structure of this formula, one built by analogy in space group Cmcm, lies 44 meV per atom below the crystal."]}, "run_times": {"this_property": ["HSE06 single point with band energies (8 atoms, 45 k-points, bands at 6 k-points): 14 s on 32 vCPUs (Intel Xeon).", "HSE06 single point (8 atoms, 12 k-points): 11 s on 16 vCPUs (Intel Xeon).", "HSE06+SOC single point (8 atoms, 12 k-points): 2.4 min on 32 vCPUs (Intel Xeon).", "Together these used 86 vCPU-minutes."]}}